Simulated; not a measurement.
{"formula": "Tl2SiSe3", "space_group": "P-1", "property": "spin–orbit splittings at the band edges", "method": {"name": "r²SCAN with spin–orbit coupling", "program": "dft", "known_error": "In our tests on 11 semiconductors with no atom heavier than tellurium, r²SCAN's split-off energies were typically 5% under the measured ones (in Carrier and Wei, arXiv:cond-mat/0403409), while its gaps are usually too narrow, and its spin splittings have had only one test against measurement (Sakano et al., arXiv:1205.3005)."}, "notes": ["The bands, and so the gap, were made self-consistent with spin–orbit coupling, with no atom moved.", "The crystal has an inversion, which with time reversal keeps every level twofold, so no band's spins are split.", "Coordinates of k are in the reciprocal axes of the conventional cell.", "The remaining notes are on the crystal's structure and ground state.", "The gap in r²SCAN+rVV10 is typically 20 to 30% too narrow, by our tests."], "structure": {"cell": {"a": 6.802, "b": 6.878, "c": 8.693, "alpha": 111.47, "beta": 91.04, "gamma": 112.92}, "sites": [["Tl", "2i", 0.0598, 0.3888, 0.1686], ["Tl", "2i", 0.3216, 0.2461, 0.6048], ["Si", "2i", 0.4537, 0.0681, 0.1814], ["Se", "2i", 0.1145, 0.984, 0.2299], ["Se", "2i", 0.2849, 0.7407, 0.59], ["Se", "2i", 0.4733, 0.7358, 0.9947]], "relaxed_in": "r²SCAN+rVV10", "starting_structure": "a calculated one from the Materials Project"}, "values": {"r²SCAN_gap_without_the_coupling_eV": 1.76, "r²SCAN_gap_with_the_coupling_eV": 1.67, "valence_top_at": "near k = (−0.39, 0.57, 0.02)", "conduction_bottom_at": "near k = (0.23, 0.02, −0.54)", "valence_spin_splitting_meV": 0, "valence_spin_splitting_coefficient_α_eV_Å": 0, "conduction_spin_splitting_meV": 0, "conduction_spin_splitting_coefficient_α_eV_Å": 0}, "measured": ["Measured on Tl2SiSe3 (phase not stated): band gap 2.1 eV."], "ground_state": {"method": "r²SCAN+rVV10", "program": "dft", "energy_above_hull_meV_per_atom": 0, "magnetic_order": "none"}, "notes_on_the_results": {"notes": ["Without the coupling, neither edge is a threefold level that lies clear of the other bands, so no split-off energy is given."]}, "run_times": {"this_property": ["r²SCAN single point, 2 runs (12 atoms): 16 s (36 k-points) and 42 s (120 k-points) on 4 vCPUs (Intel Xeon).", "r²SCAN single point with band energies, 3 runs (12 atoms, 36 k-points): from 10 s (bands at 15 k-points) to 33 s (bands at 132 k-points) on 4 vCPUs, summing to 60 s.", "r²SCAN+SOC single point with band energies (12 atoms, 36 k-points, with a search for the band edges over many further k-points): 22 s on 16 vCPUs (AMD EPYC).", "Together these used 14 vCPU-minutes."]}}